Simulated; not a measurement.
{"title": "The residual resistivity of amorphous Ni54Al36O10", "composition, at.%": {"Ni": 54.3, "Al": 35.7, "O": 10.0}, "series": ["The residual resistivity of amorphous Ni–Al–O with Ni:Al about 3:2", "The residual resistivity of amorphous Ni–Al–O with about 10 at.% O"], "method": "The Kubo–Greenwood formula, summed by our own script on the levels and velocities of plane-wave PAW DFT in VASP 6.6.1, in r²SCAN, PBEsol and LDA, all on structures that PBEsol relaxed at 520 eV on 2×2×2 k-points. Each method has one self-consistent run on each cell, on 8 other inequivalent k-points, at 400 eV, with a Gaussian smearing of 0.1 eV and the PBE PAW datasets O, Al and Ni. These cells have no spin, since PBEsol, begun with parallel moments, had kept none over 0.15 μB by the end of its relaxation, though its iterations can lose weak ones. A periodic cell conducts perfectly by itself, so each one's conductivity, as a mean over directions, was summed with an added scattering rate η of 0.1 to 0.5 eV (a Lorentzian's half width), and fitted to 1/(ρ + aη) + cη. The result is the cells' mean ρ, and the extrapolation is our own. The atoms are at rest, so it leaves out phonons, as well as grain boundaries, surfaces, spin–orbit coupling and localisation beyond the cell.", "structures found by": "Three glasses of 140 atoms in a cube were quenched on the learned potential PET-MAD-XS, which has no spin, with every mass set to 40 u. Each random packing was held at 3200 K for 4 ps, cooled to 960 K at a fixed volume, in 20 ps, and then further at zero pressure. The learned potential PET-MAD relaxed its atoms, and PBEsol then relaxed those and its volume. That is a far faster quench than any real one, and a deposited film may be less dense, differently ordered, partly crystalline or of several phases.", "our tests": "We haven't tested the size of the glass's cell, or the speed of its quench.", "lab check": "This method missed its lab check on glasses. r²SCAN (or PBEsol, for one with moments) was off by a factor of 1.5 on average, where our limit for passing is 1.35, against the measured resistivities of 14 amorphous alloys of transition metals with Si, Al or N. It was too low for 12 of them, and sevenfold too low for the richest in Si. It also put two of Ti with Si in the wrong order, among three pairs that differ only in composition. All were of two elements, only one had N, and none had Cu, Ru, Rh, Ir, B, C, O or two transition metals.", "doubts": ["Some of these results are doubtful; see the notes after them."], "results": {"r²SCAN": {"the residual resistivity, in µΩ·cm": 127, "the same from each cell alone, µΩ·cm": [119, 142, 120], "the same from η of 0.2 to 0.6 eV, µΩ·cm": 130, "states at the Fermi level, per eV and atom": 0.54}, "PBEsol": {"the residual resistivity, in µΩ·cm": 121, "the same from each cell alone, µΩ·cm": [114, 135, 115], "the same from η of 0.2 to 0.6 eV, µΩ·cm": 125, "states at the Fermi level, per eV and atom": 0.57}, "LDA": {"the residual resistivity, in µΩ·cm": 119, "the same from each cell alone, µΩ·cm": [113, 133, 112], "the same from η of 0.2 to 0.6 eV, µΩ·cm": 123, "states at the Fermi level, per eV and atom": 0.56}}, "the methods' range, as % of their mean": 7, "each element's rough share of the states at the Fermi level within the atoms' spheres, in r²SCAN, %": {"Ni": 95, "Al": 4, "O": 1}, "the relaxed cells, in PBEsol": {"density, g/cm³": 6.12, "shortest and typical distance from an atom of the first element to the nearest of the second, Å": {"O–O": [2.42, 2.54], "O–Al": [1.71, 1.79], "O–Ni": [1.87, 2.7], "Al–Al": [2.56, 2.73], "Al–Ni": [2.24, 2.36], "Ni–Ni": [2.26, 2.38]}}, "the first cell": {"vectors, Å": [[11.778, 0.0, 0.0], [0.0, 11.778, 0.0], [0.0, 0.0, 11.778]], "atoms, Å": [["O", 9.45, 8.87, 11.6], ["O", 11.66, 8.2, 1.51], ["O", 11.14, 5.56, 0.33], ["O", 9.49, 9.73, 2.41], ["O", 7.5, 5.76, 8.63], ["O", 7.65, 7.76, 1.74], ["O", 9.91, 7.15, 2.92], ["O", 8.66, 5.57, 0.66], ["O", 6.24, 5.2, 11.33], ["O", 8.88, 4.15, 10.13], ["O", 7.15, 7.39, 10.8], ["O", 0.33, 8.07, 10.62], ["O", 8.33, 8.75, 4.45], ["O", 9.56, 6.89, 9.86], ["Al", 3.75, 6.66, 3.87], ["Al", 11.25, 9.18, 11.75], ["Al", 8.59, 4.31, 1.94], ["Al", 1.95, 10.62, 10.45], ["Al", 10.87, 8.81, 3.1], ["Al", 8.12, 7.13, 3.4], ["Al", 5.6, 0.33, 8.53], ["Al", 3.83, 2.65, 3.69], ["Al", 9.72, 5.52, 10.97], ["Al", 2.73, 11.7, 4.5], ["Al", 5.11, 10.31, 4.71], ["Al", 0.0, 2.73, 7.41], ["Al", 0.97, 2.82, 4.82], ["Al", 5.94, 3.54, 0.12], ["Al", 2.07, 1.0, 6.98], ["Al", 8.51, 8.4, 10.11], ["Al", 8.97, 11.48, 10.97], ["Al", 11.29, 6.45, 1.95], ["Al", 1.49, 11.01, 1.26], ["Al", 2.4, 8.69, 6.86], ["Al", 2.8, 5.27, 9.28], ["Al", 7.99, 3.97, 8.43], ["Al", 9.64, 0.94, 3.13], ["Al", 7.98, 1.19, 5.83], ["Al", 8.64, 2.48, 10.76], ["Al", 0.21, 5.24, 8.4], ["Al", 7.07, 6.45, 0.59], ["Al", 8.31, 10.43, 3.7], ["Al", 9.9, 4.41, 4.58], ["Al", 5.6, 9.24, 8.05], ["Al", 8.26, 9.31, 1.12], ["Al", 0.0, 2.23, 10.93], ["Al", 0.73, 8.14, 8.88], ["Al", 0.08, 4.04, 1.18], ["Al", 1.91, 8.34, 2.29], ["Al", 11.18, 10.72, 9.26], ["Al", 3.78, 2.52, 8.37], ["Al", 4.44, 1.31, 10.8], ["Al", 5.93, 1.02, 1.47], ["Al", 6.95, 8.65, 5.71], ["Al", 3.67, 7.44, 10.71], ["Al", 10.88, 11.12, 5.07], ["Al", 6.2, 4.7, 6.24], ["Al", 1.35, 6.78, 4.85], ["Al", 9.11, 6.67, 8.11], ["Al", 4.99, 0.93, 5.87], ["Al", 5.15, 9.06, 0.98], ["Al", 6.11, 6.09, 9.77], ["Al", 9.61, 8.36, 5.87], ["Al", 9.06, 11.2, 7.65], ["Ni", 8.13, 11.75, 1.45], ["Ni", 4.87, 4.58, 8.22], ["Ni", 8.16, 8.97, 7.74], ["Ni", 2.95, 9.28, 0.3], ["Ni", 10.04, 4.67, 7.05], ["Ni", 6.2, 2.62, 4.75], ["Ni", 7.82, 1.22, 8.79], ["Ni", 8.39, 6.1, 5.8], ["Ni", 3.55, 10.23, 2.66], ["Ni", 0.16, 8.82, 5.16], ["Ni", 0.33, 4.9, 5.92], ["Ni", 6.83, 0.99, 11.0], ["Ni", 1.56, 3.19, 9.35], ["Ni", 1.29, 10.75, 5.92], ["Ni", 6.71, 10.99, 6.65], ["Ni", 3.35, 9.25, 9.06], ["Ni", 7.86, 2.28, 1.25], ["Ni", 4.62, 8.2, 6.02], ["Ni", 11.4, 7.06, 6.93], ["Ni", 8.22, 3.54, 6.0], ["Ni", 2.17, 0.97, 11.4], ["Ni", 3.23, 0.24, 8.94], ["Ni", 0.93, 0.87, 9.19], ["Ni", 1.46, 10.46, 8.17], ["Ni", 2.55, 4.63, 4.6], ["Ni", 7.26, 10.55, 9.4], ["Ni", 1.04, 10.32, 3.47], ["Ni", 10.9, 11.2, 1.91], ["Ni", 0.36, 0.87, 3.67], ["Ni", 10.43, 2.0, 5.25], ["Ni", 1.84, 3.25, 2.58], ["Ni", 0.28, 4.87, 3.52], ["Ni", 8.33, 2.74, 3.7], ["Ni", 6.15, 10.58, 2.41], ["Ni", 10.22, 1.08, 9.45], ["Ni", 1.64, 7.26, 0.01], ["Ni", 0.49, 1.54, 1.39], ["Ni", 2.92, 5.33, 0.02], ["Ni", 1.95, 6.42, 7.36], ["Ni", 3.9, 3.57, 10.53], ["Ni", 4.06, 11.5, 0.75], ["Ni", 4.95, 4.62, 4.25], ["Ni", 3.93, 4.6, 2.05], ["Ni", 2.57, 0.93, 2.41], ["Ni", 7.4, 4.89, 3.96], ["Ni", 7.15, 0.63, 3.68], ["Ni", 9.49, 2.18, 7.47], ["Ni", 4.17, 3.23, 6.06], ["Ni", 11.35, 0.36, 7.2], ["Ni", 5.15, 8.39, 3.34], ["Ni", 1.96, 5.9, 2.29], ["Ni", 11.57, 11.55, 11.37], ["Ni", 3.99, 5.82, 6.25], ["Ni", 10.75, 6.61, 4.68], ["Ni", 2.76, 8.93, 4.56], ["Ni", 3.86, 10.77, 6.85], ["Ni", 10.73, 2.95, 2.86], ["Ni", 1.98, 3.21, 0.16], ["Ni", 11.0, 9.59, 7.27], ["Ni", 4.74, 0.54, 3.45], ["Ni", 5.75, 6.02, 2.55], ["Ni", 3.88, 7.08, 1.38], ["Ni", 4.25, 7.06, 8.41], ["Ni", 4.71, 10.72, 10.33], ["Ni", 6.43, 6.91, 7.29], ["Ni", 10.01, 1.46, 0.66], ["Ni", 2.15, 3.86, 7.0], ["Ni", 5.97, 2.69, 9.55], ["Ni", 6.27, 2.48, 7.25], ["Ni", 0.74, 4.94, 10.7], ["Ni", 10.66, 3.56, 9.31], ["Ni", 6.64, 10.56, 11.75], ["Ni", 6.08, 6.66, 4.83], ["Ni", 3.98, 2.39, 1.16], ["Ni", 5.69, 8.61, 10.37], ["Ni", 6.09, 3.39, 2.49]]}, "notes_on_the_results": {"doubts": ["Its elements have begun to part, on the scale of the whole cell, so the value may depend on the cell's size."]}, "run_times": ["melting and quenching, on the learned potential PET-MAD-XS, 3 runs (140 atoms): 1,166 to 1,236 s each on 4 vCPUs (AMD EPYC, Intel Xeon).", "relaxations with the learned potential PET-MAD, and not DFT, 3 runs (140 atoms): 24 to 37 s each on 4 vCPUs (AMD EPYC).", "PBEsol test for moments, in VASP, 3 runs (140 atoms): 547 to 834 s each on 32 vCPUs (AMD EPYC, Intel Xeon).", "PBEsol relaxation, in VASP, 9 runs (140 atoms): 260 to 2,978 s each on 32 vCPUs (AMD EPYC, Intel Xeon).", "r²SCAN single point with optical matrix elements, in VASP, 3 runs (140 atoms): 1,311 to 1,694 s each on 32 vCPUs (AMD EPYC, Intel Xeon).", "PBEsol single point with optical matrix elements, in VASP, 3 runs (140 atoms): 927 to 1,225 s each on 32 vCPUs (AMD EPYC).", "LDA single point with optical matrix elements, in VASP, 3 runs (140 atoms): 641 to 967 s each on 32 vCPUs (AMD EPYC)."]}